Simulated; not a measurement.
{"formula": "Y2FeZnC", "space_group": "P4/mmm", "property": "magnetocrystalline anisotropy and orbital moments", "method": {"name": "r²SCAN with spin–orbit coupling, in the projected form, by second variation, summed by tetrahedra", "program": "dft", "known_error": "On 20 ferromagnetic metals in our tests, given their measured structures and orders, it had the measured easy direction for 16 and the anisotropy constant within a factor of two for 10, but another order can reverse its sign. r²SCAN has no unique form for spins that can tilt. On 60 random magnets with small cells, in the DFT code but with smearing, older PAW data and coarser k-meshes, the spin–orbit part in its multicollinear form, which we trust less, differed from the projected form's by a median of 21%, and had the other sign for 6. In the projected form, second variation came within 10% of self-consistent runs for 56 of the 58 of those that had both."}, "notes": ["In the calculated order, spins are opposed in all of the Fe–Fe pairs at 3.72 Å and in none at 4.97 Å. The real crystal's pattern can be another.", "The anisotropy is for 0 K, and includes the dipolar energy. We haven't tested the orbital moments against measurements.", "The remaining notes are on the crystal's structure and ground state.", "r²SCAN can give a metal moments that are too large, or that the real one lacks, and can choose the wrong order."], "structure": {"cell": {"a": 4.969, "c": 3.722}, "sites": [["Y", "2e", 0, 0.5, 0.5], ["Fe", "1a", 0, 0, 0], ["Zn", "1c", 0.5, 0.5, 0], ["C", "1b", 0, 0, 0.5]], "relaxed_in": "r²SCAN", "starting_structure": "a calculated one from the Alexandria database"}, "values": {"anisotropy_constant_MJ_per_m3": 0.21, "anisotropy_energy_meV_per_magnetic_atom": 0.12, "easy_axis": "c", "direction_is_clear_of_the_k_point_error": true, "orbital_moments_μB": {"spins along c": {"Fe": 0.06}, "spins along a": {"Fe": 0.028}}}, "ground_state": {"method": "r²SCAN", "program": "dft", "energy_above_hull_meV_per_atom": 0, "magnetic_order": "antiferromagnetic"}, "notes_on_the_results": {"notes": ["Spin–orbit coupling is added to the collinear state by second variation. In r²SCAN the spin moments within atomic spheres are Fe ±1.92, Zn ±0.05 μB.", "The easy axis is c. Spins at right angles to it, along a, cost 0.122 meV per magnetic atom more, so K = 0.213 MJ/m³, to within about 0.013 from the k-points and how they are summed.", "In meV per magnetic atom, the energy along a less that along c is made of +0.120 from spin–orbit coupling in second variation with smearing, +0.014 from removing the smearing and −0.013 from the dipolar fields between the atoms (without a sample's shape). Half the change in each element's spin–orbit energy is Y −0.030, Fe +0.111, Zn +0.036, C −0.001. That splits what two elements cause together equally between them, and would add up to the first part if second order were exact.", "Orbital moments are means over a site's atoms, projected on orthogonalised (Löwdin) atomic orbitals, in second variation, and positive where parallel to the atom's spin.", "The dipolar part is summed over the spin density of the run without spin–orbit coupling. It leaves out each atom's field on itself, taking an atom to be all the points that lie nearest to it. With touching spheres as the atoms, it would be −0.022 meV per magnetic atom, in place of −0.013.", "In its projected form, r²SCAN sees the spin density only along the direction that is being tested, so a tilt of the spins away from that direction has no exchange field.", "The finest k-mesh has 1,728 points. The directions' energies are summed on it by tetrahedra, which have no smearing but converge more slowly with the k-mesh. The density, the spin and orbital moments and the elements' shares have a Gaussian smearing of 0.1 eV. The PAW data and the cutoff, of 561 eV, are the defaults of the DFT code."]}, "run_times": {"this_property": ["r²SCAN single point (10 atoms, 216 k-points, spin-polarised): 27 s on 4 vCPUs (Intel Xeon).", "NumPy and SciPy, dipolar sum over the spin density: 8 s on 4 vCPUs (Intel Xeon).", "r²SCAN single point with force-theorem magnetic anisotropy, continued from the converged state (10 atoms, 216 k-points, 1,728-point k-mesh for the non-self-consistent bands, spin-polarised): 3.4 min on 4 vCPUs (Intel Xeon).", "Together these used 16 vCPU-minutes."]}}